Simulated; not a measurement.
{"formula": "Sr5Ge2N6", "space_group": "C2/c", "property": "surface energy and band edges", "of": {"face": "(0 0 1)", "termination": "half a plane of Sr, with Sr at 0.46 Å and N at 1.36 Å beneath it as cut"}, "method": {"name": "r²SCAN on a slab", "program": "dft"}, "notes": ["The cut leaves half of one plane on each side, and a face that ends in a whole plane can have very different values.", "The cut breaks 20.6 Sr–N (2.49 to 3.09 Å) bonds per nm², for the two new faces together.", "The slab is bare and stoichiometric. A learned potential (PET-OMat) chose its cut and starting positions, from which r²SCAN relaxed it, with its middle held.", "The remaining notes are on the crystal's structure and ground state.", "The gap in r²SCAN is typically 20 to 30% too narrow, by our tests."], "caution": "Some of these results are doubtful; see the notes after them.", "structure": {"cell": {"a": 10.381, "b": 6.556, "c": 13.561, "beta": 100.17}, "sites": [["Sr", "4e", 0, 0.1215, 0.25], ["Sr", "8f", 0.0581, 0.2344, 0.9968], ["Sr", "8f", 0.1553, 0.4122, 0.7155], ["Ge", "8f", 0.223, 0.3746, 0.4239], ["N", "8f", 0.0564, 0.4613, 0.373], ["N", "8f", 0.1484, 0.0435, 0.6483], ["N", "8f", 0.2169, 0.0744, 0.4364]], "relaxed_in": "r²SCAN", "starting_structure": "a calculated one from the Materials Project", "slab": {"atoms": 104, "thickness_A": 26.7, "surface_cell": {"a": 6.56, "b": 10.38, "gamma": 90.0}}}, "values": {"surface_energy_J_per_m2": null, "ionisation_energy_eV": null, "electron_affinity_eV": null}, "ground_state": {"method": "r²SCAN", "program": "dft", "energy_above_hull_meV_per_atom": 0, "magnetic_order": "none"}, "notes_on_the_results": {"notes": ["More than 3.5 Å below the face, neighbouring atoms move 0.5 Å against each other as the slab relaxes, so it may no longer be a piece of this crystal. So its figures are unreliable, and none is given as a value."], "on_the_method": {"known_error": "None applies, since it gives no value."}}, "run_times": {"this_property": ["The learned potential PET-OMat, first guess at the structure, which DFT may not use (26 atoms): 12 s on 4 vCPUs (Intel Xeon).", "The learned potential PET-OMat, screening and relaxations of candidate slabs, 5 runs: from 67 s (at most 128 atoms, 1 face) to 9.7 min (at most 128 atoms, 13 faces) on 16 vCPUs, summing to 19 min.", "r²SCAN relaxation in a fixed cell, 8 runs (cell with vacuum): from 14 s (26 atoms, 9 k-points, 7 steps) to 3.2 min (104 atoms, 12 k-points, 7 steps) on 16 vCPUs (AMD EPYC), summing to 7.6 min.", "r²SCAN single point, 9 runs: from 11 s (26 atoms, 16 k-points, cell with vacuum) to 2.2 min (104 atoms, 15 k-points, cell with vacuum) on 16 vCPUs (AMD EPYC), summing to 6.6 min.", "r²SCAN single point, 6 runs: from 18 s (26 atoms, 4 k-points, cell with vacuum) to 43 s (26 atoms, 40 k-points) on 4 vCPUs, summing to 3.3 min.", "r²SCAN single point with band energies, 4 runs (cell with vacuum): from 40 s (52 atoms, 16 k-points, bands at 20 k-points) to 2.8 min (104 atoms, 15 k-points, bands at 14 k-points) on 16 vCPUs (AMD EPYC), summing to 6.7 min.", "r²SCAN single point with band energies, 2 runs (26 atoms, bands at 1 k-point): 10 s (24 k-points) and 18 s (30 k-points) on 4 vCPUs (AMD EPYC).", "HSE06 single point with band energies (26 atoms, 30 k-points, bands at 3 k-points): 51 s on 16 vCPUs (AMD EPYC).", "HSE06 single point, 3 runs (cell with vacuum): from 3.5 min (26 atoms, 4 k-points) to 11 min (52 atoms, 2 k-points) on 16 vCPUs (AMD EPYC), summing to 25 min.", "Together these used 18 vCPU-hours.", "These runs were for 4 cuts of its faces together."]}}